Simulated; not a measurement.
{"material": "amorphous Al₆₃Hf₂₅Si₁₂ oxynitride with 40% N", "family": "amorphous high-κ oxides", "design": {"base": "Al", "second": "Si", "second_percent": 12, "third": "Hf", "third_percent": 25, "fourth": null, "fourth_percent": 0, "nitrogen": 40}, "nominal_atomic_percent": {"Al": 26.2, "Hf": 10.4, "N": 23.36, "O": 35.04, "Si": 4.99}, "method": "One cell of this glass, which learned potentials quenched from the melt and DFT then relaxed. One cell's values scatter about the glass's. Springs kept the hot anions from pairing. So fast a quench leaves more disorder than a real glass has, and the composition may really crystallise or unmix. VASP then calculated the cells in r²SCAN+rVV10 at one k-point, without spin. A cell counts as relaxed if no force is over 0.15 eV/Å. A learned potential proposes how the ions follow a strain or a field, and directions in which it slides are pinned. That can leave one cell's modulus a fifth too high. The moduli are Voigt's averages, an upper bound. Neighbours are counted within 1.32 times the cation's usual distance to its three nearest anions, and their means are over the cations. The mean bond length averages each kind of bond's median. The formation energy is from the elements' crystals and molecules, whose runs had their own cutoff and k-meshes, with no correction. The electrons' responses are plain r²SCAN's. The spectrum is of independent electrons on a finer mesh, with the empty bands raised by HSE06's shift. Tauc's line is fitted where α is 30,000 to 200,000 per cm, and no gap is given where it ends well below the cells' lowest transitions. The index is at 633 nm, from ε∞ in a finite field, with that spectrum's dispersion.", "check_against_measurements": {"summary": "Against measurements on dense films and bulk glasses of oxides and oxynitrides, this method's mean error, and its root-mean-square error in a change, were: density 1% low and 5% (45 cases); Young's modulus 18% low and 21% (29 cases); index 1% high and 3% (34 cases); dielectric constant κ 3% low and 37% (76 cases); Tauc gap 13% low and 23% (31 cases, and 1 with no value). Over amorphous materials of all sorts, they were 1% high and 2% for 50 bond lengths, and 1% high and 13% for 53 coordination numbers. No formation energy or thermal conductivity was compared.", "properties": {"density": {"bar": "met", "least_change_taken_as_resolved": "12%"}, "Young's modulus": {"bar": "missed, with an error in a change of 21% (23% among films), against a bar of 11% and 64% for predicting no change", "least_change_taken_as_resolved": "26%"}, "refractive index": {"bar": "missed, with an error in a change of 4.1% among films, against a bar of 3.5% and 19% for predicting no change", "least_change_taken_as_resolved": "7%"}, "dielectric constant κ": {"bar": "missed, with an error in a change of 37% (45% among films), against a bar of 15% and 90% for predicting no change", "least_change_taken_as_resolved": "57%"}, "Tauc gap": {"bar": "missed, with an error in a change of 23%, against a bar of 9% and 39% for predicting no change", "least_change_taken_as_resolved": "26%"}, "mean bond length": {"bar": "missed, with an error in a change of 2.7% among films, against a bar of 2% and 22% for predicting no change", "least_change_taken_as_resolved": "4%"}, "mean coordination number": {"bar": "missed, with an error in a change of 13% (15% among films), against a bar of 10% and 69% for predicting no change", "least_change_taken_as_resolved": "17%"}}}, "atoms_in_the_cell": {"Al": 27, "Hf": 10, "N": 23, "O": 36, "Si": 5}, "density_g_per_cm3": 4.861, "youngs_modulus_gpa": 150.468, "mean_coordination": 4.5, "mean_bond_length_angstrom": 1.904, "formation_energy_ev_per_atom": -2.487, "bulk_modulus_gpa": 135.678, "shear_modulus_gpa": 57.205, "failures": [], "structure_from_the_learned_potential": {"cubic_cell_side_angstrom": 10.681, "positions_angstrom": {"Al": [[10.536, 1.013, 0.392], [1.583, 9.348, 0.931], [4.854, 5.456, 6.616], [0.11, 4.388, 3.356], [0.648, 7.357, 2.65], [7.368, 3.987, 5.26], [9.969, 9.242, 5.257], [9.951, 3.331, 6.082], [9.156, 2.156, 9.078], [6.576, 8.045, 1.543], [6.877, 7.995, 5.848], [4.759, 2.503, 5.888], [3.663, 8.474, 3.16], [2.09, 10.444, 3.841], [3.131, 1.478, 8.396], [0.138, 8.169, 7.808], [6.076, 7.312, 8.724], [7.96, 5.13, 2.078], [7.575, 0.869, 5.644], [5.316, 5.825, 10.645], [9.647, 6.494, 5.212], [10.262, 4.332, 0.284], [7.375, 4.414, 9.938], [5.734, 3.77, 2.408], [10.087, 1.089, 3.962], [2.813, 5.425, 2.964], [0.133, 0.572, 7.906]], "Hf": [[8.367, 9.66, 8.861], [8.822, 9.692, 2.496], [9.271, 7.302, 0.111], [4.699, 9.555, 10.285], [5.433, 0.25, 3.273], [1.849, 6.67, 5.654], [2.016, 6.8, 10.413], [3.215, 1.433, 1.12], [4.412, 10.047, 6.337], [6.157, 1.349, 8.672]], "N": [[0.419, 6.064, 4.047], [5.775, 7.731, 10.542], [3.816, 10.051, 4.253], [3.594, 5.509, 10.206], [6.452, 4.633, 0.931], [3.075, 5.294, 6.448], [0.34, 7.95, 0.84], [4.28, 9.269, 8.336], [2.851, 2.726, 5.59], [0.069, 7.675, 6.089], [7.471, 2.785, 9.203], [3.218, 6.87, 4.079], [4.598, 1.25, 7.241], [5.785, 3.976, 6.17], [1.801, 7.541, 8.443], [2.638, 3.277, 8.423], [9.459, 7.958, 8.965], [5.234, 7.608, 2.701], [9.7, 4.584, 1.968], [0.12, 2.737, 4.403], [9.728, 0.404, 9.492], [1.543, 0.421, 0.626], [8.704, 10.632, 4.485]], "O": [[8.948, 5.249, 10.175], [8.912, 4.898, 5.635], [7.945, 6.919, 1.862], [8.325, 9.06, 0.525], [6.556, 10.412, 9.763], [5.721, 6.594, 5.316], [5.049, 2.131, 2.369], [3.054, 8.372, 6.267], [4.62, 6.835, 7.794], [10.028, 9.86, 7.123], [8.31, 2.506, 5.595], [1.952, 6.315, 1.79], [9.852, 0.715, 2.1], [1.832, 0.45, 7.926], [7.077, 8.151, 7.599], [7.46, 0.442, 7.396], [4.178, 1.103, 9.903], [1.938, 3.94, 3.172], [6.374, 5.603, 9.116], [4.577, 4.949, 3.177], [10.16, 8.568, 3.403], [6.117, 9.53, 5.484], [1.066, 4.905, 10.133], [2.275, 1.418, 3.186], [6.798, 9.699, 2.444], [8.355, 7.708, 5.036], [0.607, 10.585, 4.711], [10.083, 2.194, 7.531], [10.179, 2.67, 10.491], [0.706, 4.328, 6.563], [2.746, 3.201, 0.496], [1.978, 9.011, 2.702], [7.131, 4.253, 3.474], [5.938, 1.412, 4.897], [4.34, 10.388, 1.569], [2.981, 8.551, 0.205]], "Si": [[2.596, 4.159, 9.882], [3.323, 7.952, 7.847], [4.893, 6.487, 3.879], [1.876, 2.653, 4.232], [2.263, 3.881, 6.835]]}}, "structure_relaxed_by_dft": {"cubic_cell_side_angstrom": 10.666, "positions_angstrom": {"Al": [[10.55, 1.013, 0.375], [1.591, 9.314, 0.922], [4.868, 5.461, 6.627], [0.12, 4.394, 3.345], [0.635, 7.345, 2.639], [7.364, 3.984, 5.257], [9.902, 9.212, 5.239], [9.939, 3.334, 6.07], [9.164, 2.149, 9.054], [6.583, 8.044, 1.538], [6.86, 8.023, 5.832], [4.757, 2.513, 5.891], [3.646, 8.476, 3.141], [2.048, 10.431, 3.831], [3.12, 1.446, 8.402], [0.13, 8.147, 7.801], [6.08, 7.3, 8.713], [7.955, 5.104, 2.064], [7.55, 0.872, 5.632], [5.317, 5.81, 10.638], [9.642, 6.498, 5.214], [10.252, 4.323, 0.259], [7.365, 4.395, 9.907], [5.732, 3.749, 2.412], [10.05, 1.104, 3.953], [2.835, 5.422, 2.957], [0.127, 0.552, 7.87]], "Hf": [[8.347, 9.646, 8.844], [8.813, 9.711, 2.467], [9.253, 7.275, 0.112], [4.697, 9.555, 10.288], [5.432, 0.214, 3.305], [1.853, 6.643, 5.648], [2.029, 6.778, 10.409], [3.219, 1.424, 1.152], [4.367, 10.055, 6.329], [6.141, 1.343, 8.674]], "N": [[0.406, 6.066, 4.037], [5.788, 7.714, 10.523], [3.773, 10.043, 4.261], [3.598, 5.466, 10.201], [6.451, 4.608, 0.924], [3.092, 5.278, 6.464], [0.351, 7.92, 0.814], [4.24, 9.286, 8.339], [2.85, 2.711, 5.595], [0.097, 7.673, 6.076], [7.475, 2.759, 9.195], [3.225, 6.865, 4.073], [4.589, 1.257, 7.243], [5.791, 3.977, 6.177], [1.791, 7.541, 8.454], [2.62, 3.242, 8.424], [9.42, 7.927, 8.943], [5.234, 7.632, 2.7], [9.703, 4.592, 1.945], [0.124, 2.743, 4.396], [9.728, 0.401, 9.466], [1.566, 0.4, 0.613], [8.657, 10.629, 4.445]], "O": [[8.928, 5.232, 10.144], [8.901, 4.905, 5.635], [7.921, 6.888, 1.859], [8.321, 9.036, 0.522], [6.553, 10.386, 9.76], [5.739, 6.603, 5.312], [5.045, 2.108, 2.381], [3.044, 8.35, 6.26], [4.618, 6.853, 7.786], [9.961, 9.834, 7.109], [8.308, 2.502, 5.571], [1.952, 6.304, 1.797], [9.843, 0.749, 2.081], [1.832, 0.42, 7.877], [7.05, 8.175, 7.583], [7.436, 0.446, 7.382], [4.182, 1.088, 9.909], [1.954, 3.947, 3.192], [6.355, 5.583, 9.093], [4.593, 4.952, 3.166], [10.126, 8.558, 3.375], [6.081, 9.544, 5.442], [1.064, 4.908, 10.102], [2.257, 1.421, 3.178], [6.795, 9.696, 2.409], [8.378, 7.76, 5.078], [0.569, 10.574, 4.705], [10.079, 2.181, 7.497], [10.199, 2.664, 10.455], [0.713, 4.333, 6.547], [2.691, 3.166, 0.507], [1.947, 8.984, 2.703], [7.14, 4.229, 3.464], [5.914, 1.423, 4.895], [4.31, 10.342, 1.607], [3.009, 8.51, 0.221]], "Si": [[2.582, 4.133, 9.875], [3.308, 7.956, 7.846], [4.9, 6.502, 3.871], [1.877, 2.65, 4.237], [2.269, 3.87, 6.838]]}}, "run_times": ["melt and quench on the learned potential PET-MAD-S 1.6 (with VASP's single points, to correct its pressure), 6 runs (101 atoms): 6,458 to 7,027 s each on 4 vCPUs (AMD EPYC).", "r²SCAN+rVV10 relaxation in VASP, 6 runs (101 atoms): 286 to 492 s each on 16 vCPUs (AMD EPYC, Intel Xeon).", "r²SCAN response to a field in VASP, 4 runs (101 atoms): 486 to 1,823 s each on 16 vCPUs (AMD EPYC, Intel Xeon).", "r²SCAN+rVV10 force constants in VASP, 4 runs (101 atoms): 552 to 612 s each on 16 vCPUs (AMD EPYC, Intel Xeon).", "r²SCAN+rVV10 elastic constants in VASP, 6 runs (101 atoms): 868 to 1,359 s each on 16 vCPUs (AMD EPYC).", "HSE06 levels in VASP, 4 runs (101 atoms): 115 to 201 s each on 16 vCPUs (AMD EPYC, Intel Xeon).", "r²SCAN optical spectrum in VASP, 4 runs (101 atoms): 454 to 822 s each on 16 vCPUs (AMD EPYC, Intel Xeon)."]}